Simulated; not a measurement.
{"formula": "NaCuTiSe3", "space_group": "P2_1/m", "property": "effective masses", "method": {"name": "r²SCAN without spin–orbit coupling or phonons, as the bare bands' conductivity masses, averaged over each edge's carriers at 300 K", "program": "The DFT code and BoltzTraP2 26.3.1"}, "notes": ["A carrier's mass is the harmonic mean over directions.", "The distance to the next band is the least at one k-point, among the states within 0.1 eV of the edge.", "Coordinates of k are in the reciprocal axes of the conventional cell.", "The remaining notes are on the crystal's structure and ground state.", "r²SCAN puts Cu's and Ag's filled d levels too high, so such a compound's gap is typically 0.6 to 1.1 eV too narrow, and can close."], "caution": "Some of these results are doubtful; see the notes after them.", "values": {"electron_mass_mₑ": 0.92, "electron_masses_by_direction_mₑ": {"along b": 0.44, "along a": 1.1, "normal to the ab plane": 7.1}, "electron_density_of_states_mass_mₑ": 1.3, "effective_density_of_conduction_states_at_300_K_per_cm3": 3.8e+19, "conduction_bottom_at": "zone-boundary point k = (0, 0, 0.5)", "distance_to_the_next_conduction_band_eV": 0.09, "hole_mass_mₑ": 0.82, "hole_masses_by_direction_mₑ": {"along b": 0.33, "at 2° from [101]": 1.6, "at 10° from [10−1]": 32}, "hole_density_of_states_mass_mₑ": 1.9, "effective_density_of_valence_states_at_300_K_per_cm3": 6.4e+19, "valence_top_at": "Γ", "distance_to_the_next_valence_band_eV": 0.2}, "structure": {"cell": {"a": 7.67, "b": 3.716, "c": 9.302, "beta": 108.53}, "sites": [["Na", "2e", 0.2451, 0.25, 0.2802], ["Cu", "2e", 0.081, 0.25, 0.5977], ["Ti", "2e", 0.6917, 0.25, 0.1712], ["Se", "2e", 0.0887, 0.25, 0.8543], ["Se", "2e", 0.559, 0.25, 0.8673], ["Se", "2e", 0.7405, 0.25, 0.4508]], "relaxed_in": "r²SCAN", "starting_structure": "a calculated one from the Alexandria database"}, "ground_state": {"method": "r²SCAN", "program": "dft", "energy_above_hull_meV_per_atom": 0, "magnetic_order": "none"}, "notes_on_the_results": {"notes": ["The gap of these bands, 0.12 eV, is well under HSE06's with spin–orbit coupling, 0.62, so their edges may be other states than the real ones, or have other shapes."], "on_the_method": {"known_error": "These bands' gap is far from HSE06's, which our tests don't cover, and a light band's mass can then be off by a factor of two or more."}}, "run_times": {"this_property": ["r²SCAN single point with band energies, 6 runs (12 atoms, 84 k-points): from 16 s (bands at 63 k-points) to 31 s (bands at 320 k-points) on 16 vCPUs (Intel Xeon), summing to 2.2 min.", "BoltzTraP2, band interpolation and Boltzmann transport (12 atoms, 4 bands, 693 irreducible k-points): 22 s on 4 vCPUs (AMD EPYC).", "Together these used 36 vCPU-minutes."]}}